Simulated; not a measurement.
{"material": "amorphous SiO₂/largely crystalline HfO₂ with an oxide layer of 75% Zr and 25% P", "family": "dipole layers between amorphous silica and largely crystalline hafnia", "design": {"dopant": "P", "codopant": "Zr", "share": 75}, "added_cations_1e14_per_cm2": {"P": 1.81, "Zr": 5.44}, "method": "Learned potentials made this structure. NEP89 quenched the two films, and PET-MAD relaxed them, and then, with every mass set to 25 u, melted the middle of the stack at 5000 K, held it at 3200 K for 4.5 ps, cooled it to 1400 K in 9 ps and then to 100 K, and relaxed it. r²SCAN at 500 eV (PAW, Γ point, dipole correction) then relaxed it for up to 12 steps, towards 0.12 eV/Å. Atoms tagged 0 stayed where the potentials put them, and those tagged 2 moved as one body. The undoped stacks' and crystalline oxides' values were calculated beforehand in the DFT code, with the same PAW files. A threshold shift is the vacuum step of a blank, which is the same stack with a layer of HfO₂, less this stack's. In trials with P alone, no chain of bonds joined the silica to the hafnia in 3 of 16 cells. The shift of such a cell is that of two separate faces with the oxide between them, and not of a bonded gate stack.", "check_against_measurements": "This method missed its check: for six elements, differences between mean shifts were 0.32 V off, where 0.25 was allowed and predicting no change gives 0.44. That supports a large change's direction, and not its size. The other quantities are unchecked. No measured shift was compared for P. No measured shift was compared for Zr.", "limits": "There is no silicon channel, gate metal or fixed charge, and the layer was put at the interface by hand. The potentials have no explicit long-range electrostatics. PET-MAD's energies favour large dipoles more than r²SCAN's do, so it probably exaggerates differences between layers. The slab's free faces can set its gap. The melt's height is fixed by an assumed volume for each oxide, which the added thickness mostly repeats.", "note": "This is one small glass. Its step scatters from glass to glass by 0.6 to 1.2 V, depending on the layer, so only the mean of many is a prediction. A state's shares are as the DFT code divides it among the atoms, and another division would give other shares.", "zero_of_the_shifts": "The blank only adds HfO₂ to HfO₂, which should shift nothing, yet its vacuum step lies 0.26 ± 0.05 V from that of the stack with no layer, for an unknown cause. So the zero of these shifts is unsure by about that much, and those from the blank were mostly more negative than the measured ones. This layer's mean shift is negative from the blank and positive from the stack with no layer, so the calculation doesn't show which way it moves a threshold.", "threshold_shift_of_all_cells_V": {"mean": -0.114, "standard_error": 0.075, "cells": 125, "mean_from_the_stack_with_no_layer": 0.138}, "r2SCAN": {"vacuum_step_hafnia_less_silica_eV": -1.555, "slab_gap_eV": 4.091, "highest_filled_state_shares": {"Si": 0.0, "O": 0.95, "Hf": 0.05, "P": 0.0, "Zr": 0.0}, "lowest_empty_state_shares": {"Si": 0.0, "O": 0.35, "Hf": 0.43, "P": 0.01, "Zr": 0.21}, "threshold_shift_V": 0.934, "largest_force_left_eV_per_angstrom": 0.215, "dopants": {"P": {"effective_coordination_number": 3.98, "oxygen_bond_angstrom": 1.536, "share_of_its_oxygens_on_Si": 0.0, "share_of_its_oxygens_on_Hf": 0.75}, "Zr": {"effective_coordination_number": 4.77, "oxygen_bond_angstrom": 2.059, "share_of_its_oxygens_on_Si": 0.5, "share_of_its_oxygens_on_Hf": 0.54}}, "Si_O_Si_bridges": 41, "oxygens_on_one_Si": 14, "O_O_bonds": 0}, "structure_from_the_learned_potentials": {"cell_angstrom": [10.5, 10.5, 30.0], "elements": "Si O O Si Si O O O O Si O O O Si O Si O Si O O O O Si O Si Si Si Si O O Si O O O Si Si Si Si O O O O Si O O O Si O O O O O O O O Si O O O O O O O O O Si O Si O Si O Si O O O Hf O O Hf O Hf Hf Hf O O Hf Hf O Hf O O O Hf O Hf O O O O O Hf Hf O O Hf O Hf O O O O O O Hf Hf O O Hf O O O O O Hf O Hf O O O Hf O Hf O O O Hf Hf O O Hf O O O O O O O P Zr O O Zr O Zr O O O O O Zr O O O P Zr O O O Zr", "tags": "0111101011101010110111000111001100110100100001010011111111011110001000012122112121212112222112111121222122111121111221221211222222122112121121211111111111111111111111111", "positions_angstrom": [[6.169, 8.598, 8.68], [9.047, 9.875, 12.36], [9.522, 3.136, 9.856], [10.017, 9.893, 11.085], [4.821, 2.859, 17.339], [3.147, 6.063, 6.92], [2.647, 5.108, 11.42], [7.966, 6.501, 6.177], [5.349, 8.278, 10.029], [8.082, 6.013, 12.28], [4.103, 2.012, 16.202], [3.481, 0.656, 8.34], [4.257, 4.861, 13.724], [1.668, 5.991, 7.61], [6.272, 8.542, 12.509], [1.436, 3.488, 6.311], [1.487, 8.428, 13.747], [1.54, 2.294, 12.895], [7.749, 8.847, 8.871], [8.406, 0.473, 17.155], [4.922, 1.286, 10.368], [1.494, 7.371, 11.525], [9.06, 3.06, 6.657], [9.16, 4.525, 7.301], [2.323, 1.757, 8.528], [10.02, 4.001, 11.109], [4.127, 5.068, 12.128], [1.648, 6.09, 10.603], [2.502, 4.258, 5.298], [5.231, 5.897, 5.52], [8.655, 7.704, 9.66], [8.85, 4.601, 12.015], [0.892, 1.212, 9.049], [1.892, 6.64, 9.09], [5.02, 8.07, 11.601], [9.987, 1.416, 14.85], [6.396, 6.218, 6.664], [1.999, 8.732, 12.216], [6.425, 4.864, 7.601], [9.197, 1.808, 7.69], [3.394, 10.331, 14.714], [5.918, 7.503, 7.52], [6.14, 3.351, 7.024], [2.119, 2.193, 6.975], [5.834, 2.175, 8.094], [2.916, 2.818, 9.62], [3.899, 4.96, 5.948], [1.104, 9.943, 11.549], [10.445, 3.09, 5.716], [4.702, 3.563, 6.275], [1.706, 3.273, 16.647], [2.865, 1.874, 12.078], [0.278, 5.272, 10.515], [0.442, 3.014, 11.998], [4.772, 6.476, 11.703], [3.88, 2.43, 10.896], [4.725, 3.708, 11.417], [9.35, 0.566, 10.178], [7.493, 2.953, 6.142], [3.611, 8.849, 12.02], [7.915, 6.799, 10.828], [9.895, 8.498, 10.284], [10.049, 3.037, 15.1], [9.209, 6.753, 8.508], [0.376, 6.528, 6.69], [5.028, 0.92, 8.758], [6.856, 5.519, 13.192], [9.854, 1.72, 9.173], [5.696, 10.062, 8.258], [9.309, 6.097, 7.06], [1.32, 4.409, 7.671], [0.98, 3.875, 15.316], [7.385, 10.151, 22.884], [8.915, 6.799, 19.548], [2.131, 2.415, 24.65], [5.635, 3.787, 23.174], [1.512, 7.834, 18.721], [2.7, 10.168, 17.143], [3.887, 6.37, 24.277], [2.052, 8.638, 20.954], [2.134, 3.785, 23.177], [10.07, 1.429, 18.3], [9.134, 9.037, 23.177], [8.515, 0.868, 14.542], [5.637, 5.225, 24.701], [5.525, 10.143, 19.241], [9.245, 9.176, 17.099], [7.383, 7.625, 22.693], [0.387, 6.372, 24.277], [0.382, 7.624, 22.693], [9.134, 7.666, 24.65], [3.598, 0.463, 19.964], [2.119, 9.972, 19.04], [5.636, 10.475, 24.7], [0.293, 7.53, 20.542], [1.454, 1.449, 18.914], [7.333, 4.144, 19.144], [7.304, 5.708, 16.001], [2.132, 7.665, 24.652], [7.309, 9.263, 19.168], [2.134, 9.036, 23.178], [7.386, 6.372, 24.276], [3.879, 7.624, 22.694], [5.154, 4.398, 16.966], [0.385, 1.122, 24.275], [0.384, 10.15, 22.887], [9.227, 4.815, 19.5], [5.49, 3.692, 20.941], [5.458, 10.114, 17.197], [5.541, 7.434, 15.762], [0.381, 2.374, 22.691], [0.624, 5.573, 20.095], [6.254, 9.997, 14.824], [7.359, 2.539, 20.532], [7.417, 7.868, 20.512], [9.134, 10.475, 24.7], [3.878, 2.374, 22.691], [5.399, 5.009, 19.144], [0.386, 4.901, 22.887], [2.135, 10.474, 24.701], [2.334, 3.461, 20.834], [5.632, 2.417, 24.646], [9.225, 8.69, 21.123], [4.016, 7.467, 20.545], [2.137, 5.224, 24.702], [3.885, 1.123, 24.275], [9.132, 2.417, 24.646], [3.885, 4.9, 22.887], [5.632, 7.666, 24.648], [9.135, 3.788, 23.175], [8.971, 3.819, 21.121], [7.385, 1.123, 24.273], [3.884, 10.15, 22.887], [8.749, 1.479, 19.712], [4.009, 8.701, 18.998], [5.634, 9.038, 23.176], [3.972, 2.266, 20.653], [7.38, 2.376, 22.69], [5.878, 1.19, 20.523], [4.268, 9.118, 15.993], [9.136, 5.225, 24.7], [5.847, 6.434, 20.546], [7.386, 4.902, 22.885], [0.682, 5.413, 14.912], [5.571, 8.89, 21.05], [10.48, 9.839, 18.602], [1.622, 5.66, 17.545], [6.656, 6.906, 16.685], [2.372, 1.124, 15.764], [8.947, 7.078, 13.22], [6.089, 1.99, 17.84], [5.965, 4.63, 14.77], [10.348, 3.535, 18.478], [6.777, 1.037, 15.988], [6.103, 6.61, 18.077], [2.011, 3.18, 14.185], [2.854, 7.595, 16.528], [3.92, 3.198, 18.728], [3.526, 5.738, 19.581], [1.846, 4.1, 18.932], [7.747, 7.939, 16.928], [0.337, 7.629, 16.606], [9.304, 8.842, 15.086], [1.653, 7.151, 17.334], [7.768, 9.251, 13.67], [0.766, 1.102, 13.784], [0.224, 0.78, 16.209], [6.511, 2.793, 15.033], [0.059, 7.299, 14.47]]}, "structure_after_r2SCAN": {"cell_angstrom": [10.5, 10.5, 30.0], "elements": "Si O O Si Si O O O O Si O O O Si O Si O Si O O O O Si O Si Si Si Si O O Si O O O Si Si Si Si O O O O Si O O O Si O O O O O O O O Si O O O O O O O O O Si O Si O Si O Si O O O Hf O O Hf O Hf Hf Hf O O Hf Hf O Hf O O O Hf O Hf O O O O O Hf Hf O O Hf O Hf O O O O O O Hf Hf O O Hf O O O O O Hf O Hf O O O Hf O Hf O O O Hf Hf O O Hf O O O O O O O P Zr O O Zr O Zr O O O O O Zr O O O P Zr O O O Zr", "tags": "0111101011101010110111000111001100110100100001010011111111011110001000012122112121212112222112111121222122111121111221221211222222122112121121211111111111111111111111111", "positions_angstrom": [[6.169, 8.598, 8.68], [8.992, 9.828, 12.329], [9.576, 3.19, 9.755], [9.988, 9.928, 11.072], [4.781, 3.415, 17.425], [3.147, 6.063, 6.92], [2.636, 5.203, 11.47], [7.966, 6.501, 6.177], [5.355, 8.309, 10.034], [8.196, 6.067, 12.22], [4.038, 2.621, 16.265], [3.481, 0.656, 8.34], [4.368, 5.0, 13.744], [1.668, 5.991, 7.61], [6.188, 8.761, 12.55], [1.436, 3.488, 6.311], [1.533, 8.619, 13.721], [1.533, 2.475, 12.801], [7.749, 8.847, 8.871], [8.461, 1.066, 17.117], [4.926, 1.349, 10.361], [1.552, 7.492, 11.493], [9.06, 3.06, 6.657], [9.16, 4.525, 7.301], [2.323, 1.757, 8.528], [9.973, 4.096, 11.006], [4.139, 5.175, 12.144], [1.633, 6.174, 10.627], [2.502, 4.258, 5.298], [5.231, 5.897, 5.52], [8.684, 7.74, 9.641], [8.692, 4.568, 11.838], [0.892, 1.212, 9.049], [1.892, 6.64, 9.09], [4.999, 8.201, 11.606], [9.949, 1.597, 14.642], [6.396, 6.218, 6.664], [2.002, 8.867, 12.174], [6.425, 4.864, 7.601], [9.197, 1.808, 7.69], [3.379, 10.844, 14.693], [5.918, 7.503, 7.52], [6.14, 3.351, 7.024], [2.119, 2.193, 6.975], [5.834, 2.175, 8.094], [2.934, 2.857, 9.577], [3.899, 4.96, 5.948], [1.073, 10.042, 11.503], [10.445, 3.09, 5.716], [4.702, 3.563, 6.275], [1.362, 3.417, 16.564], [2.887, 2.029, 12.063], [0.217, 5.431, 10.551], [0.485, 3.207, 11.874], [4.76, 6.61, 11.766], [3.904, 2.528, 10.864], [4.727, 3.83, 11.386], [9.308, 0.633, 10.217], [7.493, 2.953, 6.142], [3.608, 9.02, 11.966], [7.92, 6.906, 10.83], [9.931, 8.565, 10.21], [9.916, 3.217, 14.886], [9.209, 6.753, 8.508], [0.376, 6.528, 6.69], [5.028, 0.92, 8.758], [7.0, 5.816, 13.26], [9.854, 1.72, 9.173], [5.696, 10.062, 8.258], [9.309, 6.097, 7.06], [1.32, 4.409, 7.671], [0.805, 4.08, 15.195], [7.395, 10.874, 22.917], [8.912, 7.471, 19.654], [2.141, 3.139, 24.683], [5.645, 4.51, 23.207], [1.588, 8.405, 18.687], [2.756, 10.715, 17.164], [3.897, 7.094, 24.31], [2.046, 9.343, 20.947], [2.145, 4.509, 23.21], [10.069, 2.075, 18.292], [9.144, 9.76, 23.21], [8.458, 1.047, 14.423], [5.648, 5.948, 24.734], [5.512, 10.881, 19.234], [9.457, 9.786, 16.861], [7.393, 8.348, 22.726], [0.397, 7.095, 24.31], [0.392, 8.347, 22.726], [9.145, 8.39, 24.683], [3.607, 1.187, 19.905], [2.138, 10.572, 19.052], [5.646, 11.199, 24.733], [0.273, 8.264, 20.547], [1.369, 1.962, 19.022], [7.34, 4.778, 19.131], [7.432, 6.312, 16.042], [2.142, 8.389, 24.685], [7.27, 10.013, 19.238], [2.144, 9.759, 23.211], [7.396, 7.095, 24.309], [3.89, 8.347, 22.727], [5.248, 4.918, 17.016], [0.395, 1.846, 24.308], [0.395, 10.873, 22.92], [9.201, 5.493, 19.512], [5.521, 4.397, 20.96], [5.482, 10.656, 17.177], [5.81, 8.116, 15.644], [0.391, 3.097, 22.724], [0.627, 6.285, 20.144], [6.12, 10.582, 14.779], [7.372, 3.212, 20.564], [7.431, 8.631, 20.548], [9.145, 11.198, 24.733], [3.888, 3.097, 22.724], [5.422, 5.697, 19.136], [0.396, 5.624, 22.92], [2.146, 11.198, 24.734], [2.357, 4.16, 20.957], [5.642, 3.14, 24.679], [9.247, 9.442, 21.148], [4.061, 8.168, 20.59], [2.148, 5.947, 24.735], [3.895, 1.846, 24.308], [9.142, 3.14, 24.679], [3.895, 5.624, 22.92], [5.642, 8.39, 24.681], [9.145, 4.511, 23.208], [8.954, 4.531, 21.145], [7.396, 1.847, 24.306], [3.894, 10.873, 22.92], [8.774, 2.174, 19.7], [4.051, 9.374, 19.051], [5.644, 9.761, 23.209], [4.016, 2.937, 20.703], [7.39, 3.099, 22.723], [5.879, 1.881, 20.63], [4.34, 9.669, 15.929], [9.146, 5.949, 24.733], [5.895, 7.162, 20.482], [7.396, 5.626, 22.918], [0.606, 5.642, 14.972], [5.564, 9.608, 21.106], [10.493, 10.371, 18.51], [1.759, 6.205, 17.529], [6.811, 7.551, 16.679], [2.37, 1.608, 15.789], [9.347, 6.901, 13.005], [5.976, 2.449, 17.976], [6.057, 5.089, 14.86], [10.407, 4.206, 18.595], [6.775, 1.498, 16.05], [6.062, 7.246, 17.972], [1.916, 3.395, 14.115], [2.999, 8.132, 16.537], [3.884, 3.876, 18.78], [3.553, 6.408, 19.659], [1.844, 4.886, 19.16], [7.887, 8.567, 17.087], [0.471, 8.148, 16.526], [9.132, 8.949, 14.931], [1.764, 7.706, 17.31], [7.598, 9.64, 13.678], [0.669, 1.296, 13.565], [0.187, 0.887, 15.971], [6.665, 3.291, 15.201], [0.046, 7.518, 14.401]]}, "run_times": ["melt and quench of 2 cells with the learned potential PET-MAD, 64 runs (169 atoms): 2,249 to 5,240 s each on 4 vCPUs (AMD EPYC, Intel Xeon).", "r²SCAN relaxation, 126 runs (169 atoms): 118 to 813 s each on 16 vCPUs (AMD EPYC, Intel Xeon).", "HSE06 single point, 3 runs (169 atoms): 500 to 731 s each on 16 vCPUs (AMD EPYC)."]}